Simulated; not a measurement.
{"formula": "Ta5Mn4Rh", "space_group": "P4/mmm", "property": "magnetic moments under pressure", "method": {"name": "r²SCAN, from cells of slightly less and more volume with the shape and atoms relaxed, at 0 K", "program": "dft", "known_error": "In our tests of r²SCAN on three strongly magnetic metals, the net moment's fall with pressure was within 12% of the measured one in two of them, but three times too small in YFe₂, and in 29 crystals whose d ln m/d ln V was 1 or more, another meta-GGA found no magnetic order in half, and typically differed by a factor of two in the rest."}, "notes": ["The values leave out spin–orbit coupling.", "The remaining notes are on the crystal's structure and ground state.", "The magnetic orders were compared without spin–orbit coupling, which is strong on Rh, and can change which is lowest."], "caution": "Some of these results are doubtful; see the notes after them.", "structure": {"cell": {"a": 3.042, "c": 15.653}, "sites": [["Ta", "1a", 0, 0, 0], ["Ta", "2g", 0, 0, 0.1942], ["Ta", "2g", 0, 0, 0.388], ["Mn", "2h", 0.5, 0.5, 0.0973], ["Mn", "2h", 0.5, 0.5, 0.293], ["Rh", "1d", 0.5, 0.5, 0.5]], "relaxed_in": "r²SCAN", "starting_structure": "a calculated one from the Alexandria database"}, "values": {"log_moment_slope_with_log_volume": 1.69, "hydrostatic_bulk_modulus_GPa": 252}, "ground_state": {"method": "r²SCAN", "program": "dft", "energy_above_hull_meV_per_atom": 56, "magnetic_order": "ferromagnetic", "kind_of_order_is_decided_in_this_method": false}, "notes_on_the_results": {"notes": ["With 2% less and more volume (steps of 0.02 in ln V), and the shape and atoms relaxed, in the same magnetic order, the pressure changes by +5.24 and −4.83 GPa, which is a bulk modulus of 252 GPa. Each 1% of volume changes a by 0.34% and c by 0.32%.", "The integral of the spin density's size, which is 0.09 μB per atom, changes by −3.61% when squeezed and by +3.16% when stretched, so d ln m/d ln V is 1.69. The net moment changes by −0.020 and +0.013 μB per formula unit.", "Its elastic constants didn't settle whether the structure is mechanically stable, and these results are for it with its symmetry kept.", "The remaining notes are on the crystal's structure and ground state.", "The magnetic order is undecided, since the lowest states are too close to rank with confidence. DFT often gives a metal weak moments that the real one lacks, so this one's may not be real."]}, "run_times": {"this_property": ["r²SCAN relaxation in a fixed cell, 5 runs (10 atoms, 576 k-points, spin-polarised): from 13 s (2 steps) to 40 s (4 steps) on 16 vCPUs, summing to 2.2 min."]}}